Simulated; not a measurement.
{"formula": "PdZr6N4", "space_group": "Cmcm", "property": "band gap", "method": {"name": "HSE06, without phonons or spin–orbit coupling", "program": "dft", "known_error": "In our tests HSE06 closed several narrow gaps, of up to 0.3 eV, and an optical one of 0.75 eV. A zero can also be false where the real crystal has a lower symmetry."}, "notes": ["The calculation keeps the crystal's symmetry, so it could miss a gap that needs orbitals or charges to order, or atoms to pair."], "structure": {"cell": {"a": 3.3, "b": 11.083, "c": 17.285}, "sites": [["Pd", "4c", 0, 0.1584, 0.25], ["Zr", "4a", 0, 0, 0], ["Zr", "4c", 0, 0.8495, 0.25], ["Zr", "8f", 0, 0.2766, 0.0786], ["Zr", "8f", 0, 0.4628, 0.6498], ["N", "8f", 0, 0.0947, 0.6204], ["N", "8f", 0, 0.3628, 0.5389]], "relaxed_in": "r²SCAN", "starting_structure": "a calculated one from the Alexandria database"}, "values": {"band_gap_eV": 0.0}, "ground_state": {"method": "r²SCAN", "program": "dft", "energy_above_hull_meV_per_atom": 21, "band_gap_eV": 0.0, "magnetic_order": "none"}, "run_times": {"this_property": ["HSE06 single point with band energies (22 atoms, 54 k-points, bands at 13 k-points): 74 s on 16 vCPUs (Intel Xeon).", "HSE06 single point (22 atoms, 54 k-points): 84 s on 16 vCPUs (Intel Xeon).", "Together these used 42 vCPU-minutes."]}}